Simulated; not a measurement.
{"formula": "Nb10C7", "space_group": "C2/m", "property": "vacancy", "of": {"defect": "Nb vacancy", "site": ["Nb", "8j", 0.249, 0.1024, 0.24], "charge": 0}, "method": {"name": "r²SCAN supercell, relaxed in a fixed cell", "program": "dft", "known_error": "In 25 pure metals the vacancy's energy was 0.3 eV from the measured one on average and up to 1.1 eV off; no alloy or metallic compound was checked, and of magnetic compounds only two oxides, whose O vacancies were 0.3 and 0.9 eV too high."}, "notes": ["It is in a supercell of 68 atoms that repeats every 10.4 Å.", "In the compound the chemical potential of Nb is at most its element's, and wherever it is lower, the vacancy costs less by as much.", "An element's sites are numbered in the order in which the structure lists them."], "structure": {"cell": {"a": 5.471, "b": 15.65, "c": 5.486, "beta": 109.6}, "sites": [["Nb", "4i", 0.2354, 0, 0.7645], ["Nb", "8j", 0.2436, 0.3043, 0.2692], ["Nb", "8j", 0.249, 0.1024, 0.24], ["C", "2a", 0, 0, 0], ["C", "4g", 0, 0.3992, 0], ["C", "4h", 0, 0.1011, 0.5], ["C", "4h", 0, 0.3006, 0.5]], "relaxed_in": "r²SCAN", "starting_structure": "a calculated one from the Materials Project"}, "values": {"formation_energy_with_its_atom_put_in_its_element_eV": 3.95, "the_same_with_no_atom_moved_eV": 4.25, "element_as": "bcc Nb (space group Im-3m)", "change_of_net_moment_muB": 0.0}, "ground_state": {"method": "r²SCAN", "program": "dft", "energy_above_hull_meV_per_atom": 48, "magnetic_order": "none"}, "notes_on_the_results": {"notes": ["Of the sites that DFT relaxed, the cheapest is Nb3.", "Relaxing moves the nearest atoms: 4 C by 0.03 Å outwards on average.", "A learned potential (PET-OMat) gave DFT its first guesses, and found no other low minimum by pushing the atoms around this vacancy. Also relaxed: Nb2, 0.74 eV higher (its largest move is Nb's 0.10 Å). That comparison is only on the relaxation's coarser k-points. A further site was relaxed only with that potential, which puts Nb1 higher, though it can misrank them."]}, "run_times": {"this_property": ["The learned potential PET-OMat, relaxations of a supercell with a vacancy (67 atoms, 3 defect positions): 24 s on 16 vCPUs (Intel Xeon).", "r²SCAN relaxation in a fixed cell, 3 runs (16 k-points): from 32 s (68 atoms, 4 steps) to 46 s (67 atoms, 5 steps) on 16 vCPUs (AMD EPYC), summing to 1.9 min.", "r²SCAN single point, 8 runs: from 28 s (67 atoms, 16 k-points) to 4.0 min (67 atoms, 168 k-points) on 16 vCPUs, summing to 10 min.", "r²SCAN single point (17 atoms, 64 k-points): 22 s on 4 vCPUs (AMD EPYC).", "Together these used 3.3 vCPU-hours.", "Its runs, timed or not, include those on the perfect crystal, but not any shared ones behind its element's energy."]}}